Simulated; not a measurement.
{"formula": "InVF6", "space_group": "R-3", "property": "Bader charges", "method": {"name": "r²SCAN+U (U = 1 eV on V), with Bader's analysis of the density", "program": "our DFT code", "known_error": "In our tests on over 100 crystals, our DFT code's and VASP's mean charges of an element differed by 0.01 e in the median, and by about 0.3 e at most, in perchlorates, where our DFT code's match a calculation with all the electrons."}, "notes": ["A Bader charge is not an oxidation state: in a salt it's usually smaller, and in an alloy it also counts how the atoms share the space.", "Our own script averages the atoms' charges, and gives any maximum of the density on a bond between two like atoms of a non-metal or metalloid to those atoms.", "The remaining notes are on the crystal's structure and ground state.", "In our tests on five chlorides and bromides, the gap in r²SCAN with a U was up to 1.5 eV too narrow. We have tested no fluoride, whose gap may be several eV too narrow.", "r²SCAN+U can choose the wrong magnetic order, or give one to a crystal that really has none."], "caution": "The crystal's structure or ground state is in some doubt; see the notes after the results.", "values": {"mean_charges_e": {"In": 2.25, "V": 2.16, "F": -0.74}, "mean_basin_volumes_Å3": {"In": 11.1, "V": 7.7, "F": 14.9}}, "structure": {"cell": {"a": 5.184, "c": 13.989}, "sites": [["In", "3a", 0, 0, 0], ["V", "3b", 0, 0, 0.5], ["F", "18f", 0.0454, 0.3475, 0.0859]], "relaxed_in": "r²SCAN+U (U = 1 eV on V)", "starting_structure": "a calculated one from the Open Quantum Materials Database"}, "ground_state": {"method": "r²SCAN+U", "program": "our DFT code", "energy_above_hull_meV_per_atom": 1, "magnetic_order": "ferromagnetic", "kind_of_order_is_decided_in_this_method": false}, "notes_on_the_results": {"notes": ["The remaining notes are on the crystal's structure and ground state.", "The magnetic order is undecided, since the lowest states are too close to rank with confidence."]}, "run_times": {"this_property": ["Our DFT code, r²SCAN+U single point with Bader charges (8 atoms, 8×8×8 k-mesh, spin-polarised): 13 s on 16 vCPUs (AMD EPYC)."]}}